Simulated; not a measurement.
{"formula": "Sc5Si3", "space_group": "P6_3/mcm", "property": "dilute substitutional solute", "of": {"solute": "Ga"}, "method": {"name": "r²SCAN supercell, relaxed in a fixed cell and corrected for its strain", "program": "dft", "known_error": "In pure non-magnetic metals, plain r²SCAN missed 22 measured heats of solution by 0.13 eV on average and up to 0.5, 32 changes of volume by 0.6 Å³ and up to 3.8, with transition metals' the worst, and 18 bindings with a vacancy by 0.07 eV and up to 0.2, and all three heats at saturation were 0.3 to 0.7 eV too high; no compound was checked."}, "notes": ["One atom of Ga took the place of one of Si or Sc in a supercell of 48 atoms that repeats every 9.8 Å, and the atoms were relaxed in the fixed cell. Each of three unlike sites was calculated.", "An element's sites are numbered in the order in which the structure lists them."], "caution": "The crystal's structure or ground state is in some doubt; see the notes after the results.", "values": {"replaces": "Si", "heat_of_solution_from_its_element_eV": -1.6, "chemical_potential_of_the_replaced_atom_for_that_heat_from_its_element_eV": -2.16, "heat_of_solution_at_saturation_eV": 0.02, "change_of_volume_Å3_per_solute_atom": 3.3, "strongest_binding_with_a_neighbouring_vacancy_that_is_not_rare_at_that_chemical_potential_eV": 0.01, "that_vacancy_is_of": "Si"}, "structure": {"cell": {"a": 7.889, "c": 5.833}, "sites": [["Sc", "4d", "1/3", "2/3", 0], ["Sc", "6g", 0.2421, 0, 0.25], ["Si", "6g", 0.6058, 0, 0.25]], "relaxed_in": "r²SCAN", "starting_structure": "a calculated one from the Materials Project"}, "ground_state": {"method": "r²SCAN", "program": "dft", "energy_above_hull_meV_per_atom": 0, "magnetic_order": "none"}, "notes_on_the_results": {"notes": ["Its heat of solution on Si is −1.60 eV, counted from α-Ga (space group Cmce), so dissolving it gives off heat. That is for the growth of the host that favours the solute most, with a chemical potential, counted from the element at 0 K, of −2.16 eV for Si, in equilibrium with elemental Sc. The heat would be 0.90 eV on Sc1 and 0.95 eV on Sc2, in the growth that favours each. So those differences needn't be site preferences. The Ga prefers the site of Si to that of Sc1 by 3.13 eV where the host is grown poorest in Si, and the site of Si to that of Sc1 by 1.45 eV where it is poorest in Sc. At saturation the heat on Si is 0.02 eV, with chemical potentials, counted from the elements at 0 K, of −1.54 eV for Ga and −2.08 eV for Si, in equilibrium with solid Sc₂Ga (structure by analogy) and solid Sc₃Ga₂ from the Materials Project. That heat depends on how stable solid Sc₂Ga really is, for which only a predicted structure was used. With little or no cost even then, it may dissolve far beyond the dilute limit, or form a compound that isn't listed.", "With the Ga on Si, relaxing moves the nearest atoms: 9 Sc by 0.01 Å outwards on average. The Ga ends 0.02 Å off the site, and as nearest neighbours has 9 Sc at 2.74 to 3.19 Å. By the cell's stress and the host's bulk modulus, each atom of Ga would swell the crystal by 3.3 Å³, or 17% of a mean atom's volume. This state has no moments, and no run started with one on the solute.", "On Sc1 the Ga would change the volume by −5.9 Å³, and has 8 Sc at 2.81 to 3.34 Å and 6 Si at 2.85 Å. On Sc2 it would change the volume by −4.4 Å³, ends 0.67 Å off the site, and has 3 Si at 2.70 to 3.09 Å and 4 Sc at 2.97 to 3.03 Å.", "Its binding energy with a vacancy of Si at 3.36 Å is 0.01 eV, which is too little to tell from none. There the Ga, which is on Si, moves 0.07 Å towards the empty site. With other neighbours it is −0.02 eV for Sc2 at 3.15 Å, −0.02 eV for Sc2 at 2.72 Å, −0.06 eV for Sc1 at 2.83 Å and −0.16 eV for Sc2 at 2.87 Å. Each is counted from the solute and the vacancy in cells of their own, with every cell corrected for its strain. A lone vacancy takes 1.02 eV on Si, 2.69 eV on Sc1 and 3.27 eV on Sc2, in the growth for which the heat of solution is given. A kind that takes over 0.3 eV more than the cheapest is rare, and its binding doesn't count. The binding of 0.01 eV is counted from cells with net moments of 1.9 μB for the pair, 1.8 for the lone vacancy and 0.0 for the lone Ga, which the real crystal may lack.", "No site between the atoms was calculated. Each cell was relaxed again after the Ga, or a lone vacancy's neighbour, had been pushed 0.3 Å off its place, so that no symmetry could hold it. That gained no more than 0.02 eV. A lower form may still have been missed. Zero-point motion and the entropy of vibrations are left out.", "The remaining notes are on the crystal's structure and ground state.", "Learned potentials relaxed some other structures of this formula and put them higher, and DFT didn't calculate them, so one may still be lower."]}, "run_times": {"this_property": ["Choice of a supercell: 2 s on 16 vCPUs (AMD EPYC).", "r²SCAN single point (16 atoms, 525 k-points): 16 min on 4 vCPUs (AMD EPYC 7R43).", "r²SCAN single point, 24 runs: from 54 s (48 atoms, 175 k-points) to 10 min (47 atoms, 175 k-points, spin-polarised) on 16 vCPUs (AMD EPYC), summing to 74 min.", "r²SCAN relaxation in a fixed cell, 39 runs (3×3×3 k-mesh): from 24 s (47 atoms, 5 steps) to 4.0 min (47 atoms, spin-polarised, 5 steps) on 16 vCPUs, summing to 55 min.", "Together these used 35 vCPU-hours.", "Its runs, timed or not, include those on the perfect crystal, but not any shared ones behind its elements' energies and its competing phases."]}}